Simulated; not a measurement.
{"title": "A matched pair for the selective deposition of Co: CoCp(CO)₂, with Hacac as the inhibitor, on Ru(0001) and on SiOCH", "precursor": "CoCp(CO)₂ [dicarbonyl(cyclopentadienyl)cobalt]", "inhibitor": "Hacac [acetylacetone (enol)]", "co-reactant": "H₂ [hydrogen]", "series": ["Selective deposition: each precursor, after Hacac [acetylacetone (enol)], on two surfaces. The first is bare Ru(0001), and the second is methylated amorphous SiO₂ (a model of SiOCH), with 2.8 Si–CH₃ and 1.4 OH per nm²", "Selective deposition: CoCp(CO)₂ [dicarbonyl(cyclopentadienyl)cobalt], after each inhibitor, on two surfaces. The first is bare Ru(0001), and the second is methylated amorphous SiO₂ (a model of SiOCH), with 2.8 Si–CH₃ and 1.4 OH per nm²"], "method": "Plane-wave PAW DFT, on periodic slabs. Learned potentials quenched any glass and proposed the poses and paths, and r²SCAN+rVV10 refined the lowest, so it gives the structures, bond lengths and charges. The other functionals' energies are single points on those structures, with hybrids only where the slab has a gap. A lower pose or path may exist, and only a few sorts of first reaction were searched. On a layer those were up to three sorts at what is left of the surface, and one attack on the inhibitor.", "known_errors": "Such calculations failed our test of whether they predict a measured selectivity. A kinetic rule, which we fixed beforehand, turned their energies into a call of growth on one surface, on the other, or with no selectivity. It was right for 22 of 50 published cases (44%), where always saying “no selectivity” is right for 25. Of the 25 selective cases it got 6 and had 3 backwards, and it called 9 of the other 25 selective. Where all the functionals agreed it was right for 19 of 38. On 24 further cases it got 11, as does that same guess. This tests the slabs, the energies and that rule together, and says nothing of any one energy's accuracy. The simpler comparisons of rates that are given here weren't tested themselves, and neither they nor the methods' agreement should be read as a forecast of whether or where a film grows. Each surface is one small, ideal patch, which is taken to stay as it is. A rate is that of the most reactive site that was found, however scarce, so a face with few such sites can seem as reactive as one with many. Steps, grain boundaries, dirt, later reactions, the precursor's decomposition in the gas and the growth of nuclei are left out, so a ratio of first steps' rates isn't a film's selectivity. This method's transition states missed our check against measurements: r²SCAN+rVV10 put 18 of 19, mostly of small molecules on silicon and metals, lower against the gas than experiments do, and was off by 0.38 eV on average (76% of their mean size, or 3.7 decades in a rate at 250 °C), and rev-vdW-DF2 by 0.30 eV (59%). A second check judged r²SCAN+rVV10's mean errors by pass marks that we fixed beforehand. Its measurements are mostly of small molecules, and its desorptions mostly of weakly bound ones, near 200 K. The 55 free-energy barriers to desorption from metals were 22% off, mostly too high, which passes, but is no better than guessing one value for all (rev-vdW-DF2 was 30% off, mostly too low, and misses). Without Au and Ag r²SCAN+rVV10's error is 32%, which would miss. The 31 on bare oxides and graphite were 18% off, which passes (rev-vdW-DF2 was 29% off, and misses). The 20 prefactors of desorption were 1.5 decades off, mostly too high, which only just passes, but is no better than guessing one value for all. The 16 free-energy barriers to a first reaction on metals were 26% off, mostly too low, which misses (rev-vdW-DF2 was 26% off, mostly too low, and misses). The 14 free-energy barriers to a layer's decomposition on metals were 51% off, mostly too high, which misses, and is no better than guessing one value for all (rev-vdW-DF2 was 50% off, and misses). The worst was four times too high, in a perfect layer that left its fragments no free site, and 3 more layers gave no value. The 10 chances that a precursor reacts at a collision were 4.2 decades off, too high in 8, which misses, and is no better than guessing one value for all (rev-vdW-DF2 was 4.0 decades off, too high in 8, and misses). About half of those references are our estimates from the dose that saturates a face, whereas the calculation is for its best site. The 12 chances that H₂ or CH₄ reacts at a collision with a metal were 1.6 decades off, too high in 12, which passes (rev-vdW-DF2 was 1.0 decades off, too high in 10, and passes). The 43 full layers' densities were 27% off, which misses. On metals the outcome was right for 42 of 43 molecules that react on heating, and 18 of 27 that leave whole, which misses. Another 5 of its slowest cases hadn't ended. No rate was checked for a precursor of Mo, Ru or Hf, on a native oxide, or for any precursor on a layer. The SiOCH slab may not be in its lowest form. ", "definitions": "Energies are electronic ones, in eV, with no zero-point term. A binding energy, a top and a reaction energy count from the surface and the molecule apart, and are negative where they lie lower. A reaction's top is its highest saddle, or what stands in for one, and its products may lie higher still. Its barrier is that top above the whole molecule's bound state, as it's given. No barrier was searched between that state and the gas or a path's start, so the desorption barrier is taken as the binding's size. A reaction's values are those of the site where its path was followed, and its product may lie lower at another. A table of the fastest reaction's rates takes each method's own fastest at each temperature. But on a layer each reaction's way in from the gas was followed too, and gives the top where it's the harder step. A layer's loss counts from the intact layer, with any co-reactant apart. It's that of one of the better-held molecules, so a weaker one may go sooner, and the last ones later. A method that has no value for it is given r²SCAN+rVV10's in the fates. Those and the uptakes are a freshly dosed layer's, before any co-reactant. A star marks what is bound to the surface, and ·H a molecule or ligand that has taken up a hydrogen.", "rates": {"about": "Rates are by transition-state theory, from each named method's energies on r²SCAN+rVV10's structures, with a value for each temperature. The spread is the range of the methods' logarithms. rev-vdW-DF2 and optB88-vdW are close kin, so their agreement shows little. Gases are ideal, with their translation, rigid rotation, symmetry number and spin. Calculated vibrations are r²SCAN+rVV10's harmonic ones, of the whole molecule and of the surface's light atoms that it engages. A small imaginary one counts as real, and any under 50 cm⁻¹ is raised to that. Estimated vibrations come from a rule of ours, which turns a gas's rigid motions into soft vibrations and is fitted to calculated ones, so their prefactors are only typical ones. On 919 calculated states, most of them outside that fit, it misses the free energy's thermal part by 12% on average (about 13-fold in a rate at 280 °C), and by far more with bulky ligands, so it's shifted to match a like calculated state where there is one. For a bulky precursor that is bonded or reacting on an insulator's layer, that shift instead comes from fits of ours to how tightly its structure is held, made on about 4,000 calculated states. With each face left out in turn, they miss those states' thermal part by 5% on average (about threefold in a rate at 250 °C). They're less sure in the most crowded states, and at a top that is no saddle. On a conductor's layer the same fits are used, and are less sure, since they were made on insulators. They're corrected there by half of their mean miss on the clean face, for that precursor or else for others. Every site is taken to cover 0.2 nm², to match the calculated one, to ignore its neighbours and to trap each molecule that strikes it while it's empty. Desorption follows from that by detailed balance. “At once” marks a constant over kT/h, about 10¹³ s⁻¹, where this theory fails and no spread is given. A reaction's rate is how fast an unreacted site is converted for good, if that were its only reaction. A product can fall back until its by-product leaves, or until a further step uses it up, which is assumed to take a second. Only the time that a site spends unreacted is counted, so a rate can exceed that step's. A reaction with no barrier, whose product lies below the bound molecule, is taken straight from the gas, with no wait as that molecule, so its rate is an upper limit. A layer's group that leaves as a molecule counts as lost only once it's in the gas. An H atom that splits off an arriving molecule on a metal is assumed not to return. The rate includes the wait for a molecule, so it can't exceed the collisions, and methods that all reach that limit may still differ on the barrier. Tunnelling, other conformers and a weakly bound molecule's free gliding are left out, so the spread isn't the whole error. These are single steps on an ideal face, and not rates of growth.", "celsius": [150, 250, 350], "pressures_Pa": {"precursor": 10, "inhibitor": 100, "co-reactant": 100}}, "surfaces": {"Ru(0001)": {"is": "bare Ru(0001)", "work_function_eV": {"r²SCAN+rVV10": 5.15}}, "SiOCH": {"is": "methylated amorphous SiO₂ (a model of SiOCH), with 2.8 Si–CH₃ and 1.4 OH per nm²", "note": "This is one patch of 1.5 nm² of one glass, whose sites differ from each other and from other patches'. It has strained small rings, and hollows about 5 Å deep. Its methyls are all on top, where a real low-k film also has them inside, and often pores.", "slab's_band_edges_from_the_vacuum_eV": {"r²SCAN+rVV10": {"highest_filled": -7.73, "lowest_empty": -1.43}, "HSE06-D3(BJ)": {"highest_filled": -8.57, "lowest_empty": -1.24}}}}, "precursor_on_the_clean_surfaces": {"Ru(0001)": {"cell": "1.01 nm², 64 atoms before the gas, 3×3 k-points and 540 eV", "whole_molecule": {"held_by": "6 bonds between its C and the face's Ru, 3 bonds between its Co and the face's Ru and 2 bonds between its O and the face's Ru", "shortest_distances_Å": {"its C to the face's Ru": 2.12, "its Co to the face's Ru": 2.62, "its O to the face's Ru": 2.16}, "its_most_stretched_bond": "Co–C, by 11%", "bader_charge_of_the_bound_molecule_e": -0.98, "binding_energy_eV": {"r²SCAN+rVV10": -3.85, "rev-vdW-DF2": -3.34, "optB88-vdW": -3.14, "spread": "0.71 eV (18%)"}, "vibrations": "calculated", "desorption": {"log10_prefactor_per_second_at_250_C": 19.5, "log10_rate_constant_per_second": {"r²SCAN+rVV10": [-26.2, -17.4, -11.5], "rev-vdW-DF2": [-20.0, -12.5, -7.4], "optB88-vdW": [-17.7, -10.6, -5.8], "spread": [8.5, 6.8, 5.7]}}}, "fastest_reaction_by_r²SCAN+rVV10_at_250_C": {"equation": "CoCp(CO)₂ → Co(C₅H₅)(CO)* + CO*", "doubts": ["Some of these results are doubtful; see the notes after them."], "sort": "scission of its Co–CO bond", "bader_charge_of_the_gas's_atoms_at_its_end_e": -0.82, "reaction_energy_eV": {"r²SCAN+rVV10": -4.2, "rev-vdW-DF2": -3.73, "optB88-vdW": -3.6, "spread": "0.60 eV (14%)"}, "vibrations": "calculated", "notes_on_the_results": {"doubts": ["No barrier was found on the path to its product, so its rate is an upper limit."]}}, "other_reactions": [{"equation": "CoCp(CO)₂ → C₇H₄CoO₂* + H*, by C–H scission", "doubts": ["Some of these results are doubtful; see the notes after them."], "r²SCAN+rVV10": {"reaction_energy_eV": -3.81}, "notes_on_the_results": {"doubts": ["Another proposed path, which might be lower, came to nothing in DFT."]}}]}, "SiOCH": {"cell": "1.45 nm², 109 atoms before the gas, 1×1 k-points and 540 eV", "whole_molecule": {"held_by": "no bond or hydrogen bond, going by distances", "shortest_distances_Å": {"its C to the face's H": 2.5}, "bader_charge_of_the_bound_molecule_e": 0.03, "binding_energy_eV": {"r²SCAN+rVV10": -0.75, "rev-vdW-DF2": -0.63, "optB88-vdW": -0.94, "HSE06-D3(BJ)": -0.82, "ωB97M-V": -0.81, "spread": "0.31 eV (41%)"}, "vibrations": "calculated", "desorption": {"log10_prefactor_per_second_at_250_C": 17.6, "log10_rate_constant_per_second": {"r²SCAN+rVV10": [10.1, 11.5, 12.5], "rev-vdW-DF2": [11.4, 12.6, "at once"], "optB88-vdW": [7.8, 9.7, 10.9], "HSE06-D3(BJ)": [9.2, 10.8, 11.9], "ωB97M-V": [9.3, 10.9, 11.9], "spread": [3.6, 2.9, null]}}}, "fastest_reaction_by_r²SCAN+rVV10_at_250_C": {"equation": "O–H* + CoCp(CO)₂ → O–Co(CO)₂* + CpH", "sort": "exchange of its C₅H₅ with the face's O–H", "lengths_at_its_top_Å": {"O–H, parting": 1.38, "H–C, forming": 1.28, "Co–O, forming": 1.88}, "reaction_energy_with_the_by_product_in_the_gas_eV": {"r²SCAN+rVV10": 1.64, "rev-vdW-DF2": 1.52, "optB88-vdW": 1.27, "HSE06-D3(BJ)": 1.38, "ωB97M-V": 1.47, "spread": "0.37 eV (23%)"}, "desorption_barrier_of_the_by_product_eV": {"r²SCAN+rVV10": 0.84, "rev-vdW-DF2": 0.72, "optB88-vdW": 0.83, "HSE06-D3(BJ)": 0.71, "ωB97M-V": 0.82, "spread": "0.13 eV (15%)"}, "vibrations": "calculated", "log10_prefactor_per_second_at_250_C": 12.6}, "other_reactions": [{"equation": "CoCp(CO)₂ → Co(C₅H₅)(CO)* + CO", "r²SCAN+rVV10": {"reaction_energy_with_the_by_product_in_the_gas_eV": 1.65}}]}}, "inhibitor_on_the_clean_surfaces": {"Ru(0001)": {"cell": "1.01 nm², 64 atoms before the gas, 3×3 k-points and 540 eV", "whole_molecule": {"held_by": "4 bonds between its C and the face's Ru, 2 bonds between its O and the face's Ru and 1 bond between its H and the face's Ru", "shortest_distances_Å": {"its C to the face's Ru": 2.18, "its O to the face's Ru": 2.11, "its H to the face's Ru": 1.83}, "its_most_stretched_bond": "C–H, by 9%", "bader_charge_of_the_bound_molecule_e": -0.6, "binding_energy_eV": {"r²SCAN+rVV10": -2.17, "rev-vdW-DF2": -1.67, "optB88-vdW": -1.52, "spread": "0.65 eV (30%)"}, "vibrations": "calculated", "desorption": {"log10_prefactor_per_second_at_250_C": 20.0, "log10_rate_constant_per_second": {"r²SCAN+rVV10": [-6.1, -1.1, 2.3], "rev-vdW-DF2": [-0.2, 3.7, 6.3], "optB88-vdW": [1.5, 5.1, 7.5], "spread": [7.6, 6.2, 5.2]}}}, "fastest_reaction_by_r²SCAN+rVV10_at_250_C": {"equation": "Hacac → C₅H₇O₂* + H*, by C–H scission", "doubts": ["Some of these results are doubtful; see the notes after them."], "sort": "scission of one of its C–H bonds", "lengths_at_its_top_Å": {"C–H, parting": 1.39}, "bader_charge_of_the_gas's_atoms_at_its_end_e": -1.01, "reaction_energy_eV": {"r²SCAN+rVV10": -3.0, "rev-vdW-DF2": -2.44, "optB88-vdW": -2.28, "spread": "0.72 eV (24%)"}, "vibrations": "calculated", "notes_on_the_results": {"doubts": ["Its reaction energy is that of a lower form of the product, to which no way was calculated."]}}, "other_reactions": [{"equation": "Hacac → acac* + H*, by O–H scission", "doubts": ["Some of these results are doubtful; see the notes after them."], "r²SCAN+rVV10": {"reaction_energy_eV": -2.68}, "notes_on_the_results": {"doubts": ["Its reaction energy is that of a lower form of the product, to which no way was calculated."]}}]}, "SiOCH": {"cell": "1.45 nm², 109 atoms before the gas, 1×1 k-points and 540 eV", "whole_molecule": {"held_by": "1 hydrogen bond between its O and the face's H", "shortest_distances_Å": {"its O to the face's H": 1.67}, "bader_charge_of_the_bound_molecule_e": 0.04, "binding_energy_eV": {"r²SCAN+rVV10": -0.84, "rev-vdW-DF2": -0.79, "optB88-vdW": -1.01, "HSE06-D3(BJ)": -0.89, "ωB97M-V": -0.87, "spread": "0.22 eV (26%)"}, "vibrations": "calculated", "desorption": {"log10_prefactor_per_second_at_250_C": 17.5, "log10_rate_constant_per_second": {"r²SCAN+rVV10": [8.8, 10.5, 11.6], "rev-vdW-DF2": [9.4, 11.0, 12.0], "optB88-vdW": [6.8, 8.9, 10.3], "HSE06-D3(BJ)": [8.2, 10.0, 11.2], "ωB97M-V": [8.5, 10.2, 11.4], "spread": [2.6, 2.1, 1.7]}}}, "fastest_reaction_by_r²SCAN+rVV10_at_250_C": {"equation": "OH* + Hacac → acac* + H₂O", "doubts": ["Its top is the highest structure on the lowest way through all that DFT's search calculated, and may be no true saddle.", "Some of these results are doubtful; see the notes after them."], "sort": "condensation of its O–H with the face's O–H group", "lengths_at_its_top_Å": {"O–H, parting": 2.33, "Si–O, parting": 2.37, "H–O, forming": 0.98, "Si–O, forming": 1.65}, "reaction_energy_with_the_by_product_in_the_gas_eV": {"r²SCAN+rVV10": 0.31, "rev-vdW-DF2": 0.36, "optB88-vdW": 0.1, "HSE06-D3(BJ)": 0.22, "ωB97M-V": 0.09, "spread": "0.27 eV (87%)"}, "the_same_with_the_product_settled_to_a_lower_form_which_the_rates_do_not_use_eV": {"r²SCAN+rVV10": 0.0, "rev-vdW-DF2": 0.05, "optB88-vdW": -0.13, "HSE06-D3(BJ)": -0.03, "ωB97M-V": -0.12, "spread": "0.18 eV"}, "desorption_barrier_of_the_by_product_eV": {"r²SCAN+rVV10": 0.28, "rev-vdW-DF2": 0.21, "optB88-vdW": 0.26, "HSE06-D3(BJ)": 0.23, "ωB97M-V": 0.26, "spread": "0.07 eV (25%)"}, "vibrations": "calculated", "log10_prefactor_per_second_at_250_C": 11.7, "notes_on_the_results": {"doubts": ["An approximate top stands in for its transition state, so its rate is rough."]}}, "other_reactions": [{"equation": "Hacac → acac* + H*, by O–H scission, opening one of the face's Si–O bonds", "r²SCAN+rVV10": {"reaction_energy_eV": -1.02}, "notes_on_the_results": {"doubts": ["A path with a saddle 0.10 eV lower was passed over, for its poorer product or its other stages."]}}]}}, "inhibitor_layers": {"Ru(0001)": {"form": "a layer of C₅H₇O₂ from Hacac, held by C–Ru and O–Ru bonds (Hacac → C₅H₇O₂* + ½ H₂)", "molecules_in_the_cell": 4, "molecules_per_nm2": 2.5, "height_Å": 4.5, "bonds_to_the_face": {"C–Ru": {"for_each_molecule": 3.0, "mean_Å": 2.25}, "O–Ru": {"for_each_molecule": 1.8, "mean_Å": 2.17}}, "share_of_the_face_hidden_from_above": 0.89, "widest_opening_from_above_Å": 1.5, "widest_opening_with_one_missing_Å": 3.9, "energy_of_adding_the_first_eV": {"r²SCAN+rVV10": -2.35, "rev-vdW-DF2": -1.91, "optB88-vdW": -1.8, "spread": "0.55 eV (23%)"}}, "SiOCH": {"form": "a layer of C₅H₇O₂ from Hacac, held by O–Si bonds, in place of some of the face's OH (Hacac + OH* → C₅H₇O₂* + H₂O)", "doubts": ["Some of these results are doubtful; see the notes after them."], "molecules_in_the_cell": 1, "molecules_per_nm2": 0.7, "height_Å": 2.1, "bonds_to_the_face": {"O–Si": {"for_each_molecule": 2.0, "mean_Å": 1.8}}, "share_of_the_face_hidden_from_above": 0.25, "widest_opening_from_above_Å": 8.6, "face's_protons_left_in_the_cell": {"O–H": 1}, "energy_of_adding_the_first_eV": {"r²SCAN+rVV10": 0.0, "rev-vdW-DF2": 0.04, "optB88-vdW": -0.14, "HSE06-D3(BJ)": -0.03, "ωB97M-V": -0.12, "spread": "0.18 eV"}, "notes_on_the_results": {"doubts": ["By r²SCAN+rVV10 this form wouldn't be taken up in 100 s at 100 Pa and then stay for a second, between 100 and 300 °C, so the layer may not form.", "The layer that we call full hides 25% of the face, not counting the face's own groups, and has an opening 8.6 Å wide. Molecules in another form might fill that."]}}}, "precursor_on_a_full_layer": {"Ru(0001)": {"cell": "1.57 nm², with 156 atoms in the slab and its layer, 2×2 k-points and a cutoff of 540 eV", "doubts": ["Some of these results are doubtful; see the notes after them."], "whole_molecule": {"held_by": "no bond or hydrogen bond, going by distances", "shortest_distances_Å": {"its H to an inhibitor's H": 2.19}, "height_of_its_Co_above_the_undisturbed_layer's_highest_heavy_atom_Å": -0.1, "bader_charge_of_the_bound_molecule_e": -0.01, "binding_energy_eV": {"r²SCAN+rVV10": -0.75, "rev-vdW-DF2": -0.61, "optB88-vdW": -0.83, "spread": "0.22 eV (29%)"}, "vibrations": "estimated", "desorption": {"log10_prefactor_per_second_at_250_C": 17.2, "log10_rate_constant_per_second": {"r²SCAN+rVV10": [9.6, 11.1, 12.0], "rev-vdW-DF2": [11.2, 12.4, 13.1], "optB88-vdW": [8.6, 10.3, 11.4], "spread": [2.6, 2.1, 1.7]}}}, "fastest_reaction_by_r²SCAN+rVV10_at_250_C": {"equation": "CoCp(CO)₂ → C₇H₄CoO₂* + H*, by C–H scission", "doubts": ["Some of these results are doubtful; see the notes after them."], "sort": "scission of one of its C–H bonds", "lengths_at_its_top_Å": {"C–H, parting": 1.47}, "reaction_energy_eV": {"r²SCAN+rVV10": -0.28, "rev-vdW-DF2": 0.08, "optB88-vdW": 0.02, "spread": "0.36 eV (129%)"}, "vibrations": "estimated", "log10_prefactor_per_second_at_250_C": 11.5, "notes_on_the_results": {"doubts": ["By r²SCAN+rVV10 at 250 °C its H could return within a second, so its rate holds only if that H is carried off.", "The search moved inhibitors by up to 2.6 Å across the face, and the energies include that. No barrier to those moves was calculated, so the layer may block more than this shows."]}}, "notes_on_the_results": {"doubts": ["The whole precursor also has a lower state between the inhibitors. In r²SCAN+rVV10 it lies at -1.52 eV from the gas, and a held structure on that way in at +0.19. The rates don't wait in it, and so may be too high where it's cool."]}}, "SiOCH": "It wasn't calculated, since this layer isn't shown to stay at any of these temperatures, by any of the methods."}, "precursor_on_a_layer_with_one_molecule_missing": {"Ru(0001)": {"cell": "1.57 nm², with 142 atoms in the slab and its layer, 2×2 k-points and a cutoff of 540 eV", "not_searched": ["No further reaction was searched, since in the learned potential the precursor reacts freely with the face itself."], "whole_molecule": {"held_by": "no bond or hydrogen bond, going by distances", "shortest_distances_Å": {"its H to the face's Ru": 2.3}, "height_of_its_Co_above_the_undisturbed_layer's_highest_heavy_atom_Å": 2.0, "bader_charge_of_the_bound_molecule_e": -0.03, "binding_energy_eV": {"r²SCAN+rVV10": -0.84, "rev-vdW-DF2": -0.69, "optB88-vdW": -0.9, "spread": "0.21 eV (25%)"}, "vibrations": "estimated", "desorption": {"log10_prefactor_per_second_at_250_C": 17.2, "log10_rate_constant_per_second": {"r²SCAN+rVV10": [8.5, 10.1, 11.3], "rev-vdW-DF2": [10.3, 11.7, 12.5], "optB88-vdW": [7.8, 9.6, 10.8], "spread": [2.5, 2.1, 1.7]}}}, "other_reactions": [{"equation": "CoCp(CO)₂ → its products* (Co–C parted)", "doubts": ["Some of these results are doubtful; see the notes after them."], "r²SCAN+rVV10": {"reaction_energy_eV": -2.97}, "notes_on_the_results": {"doubts": ["No barrier was found.", "That nothing hinders its way from the gas is the learned potential's finding alone."]}}]}, "SiOCH": "It wasn't calculated, since this layer isn't shown to stay at any of these temperatures, by any of the methods."}, "comparison": {"about": "These are calculated steps on ideal slabs, and no forecast of whether or where a film grows, even where the methods agree. A rule that we built on such steps called 22 of 50 published cases of selective deposition rightly (44%), where always saying “no selectivity” gets 25. What follows comes from the same states as the rates above. The precursor's uptake is how often an empty site gains it for at least a second. Where the bound molecule stays that long, every collision is assumed to count, less any that a calculated saddle before that state turns back. Otherwise it's the collisions times the chance of its likeliest reaction that leaves its central atom there. It has a range where a product can fall back or carry that atom off, or where the whole molecule, if it ignored its neighbours, would fill most sites but leaves within a second, as the further step that uses that state up takes a second or no time. Where r²SCAN+rVV10 has a by-product leave within that second, its calculated exit is the further step, and gives no range. By our own criterion the inhibitor stays where a lone molecule takes the layer's form within 100 s at 100 Pa, and then can't return to the gas within a second. A form that loses an H to a metal, or an acidic one to a bare metallic nitride's N or a metal's adsorbed O (whose hop to the metal is assumed), stays instead unless it's over 0.2 eV uphill in free energy, with that H adsorbed or gone as H₂ at 0.1 Pa, and always where we lack the H's energy. The layer is then taken to be complete, unless heat removes one of its molecules, or takes one over the top of a scission on a metal (other than a β hydrogen's), within a second, which may only thin it, and the precursor then has no rate. Nor has it where a form that wouldn't last crosses such a top, or loses one of two fragments other than H, sooner than it returns to the gas. Otherwise, where no form stays the surface is taken to be clean, though a few molecules may still break there, and where only another form does, whose layer wasn't calculated, the precursor has no rate. A layer is full by our own cut-off on what a further molecule gains, and a missing molecule's site is as it was before the inhibitor came. Further bonds, cross-links and reactions of a molecule's leftover ligands are left out, and only a few sorts of loss were searched. A form that has given off a by-product is assumed not to return, though on a hydroxylated oxide it might, by taking a neighbouring OH's proton.", "the_inhibitor's_fate": {"Ru(0001)": {"note": "These leave out its decomposition, which has no calculated rate.", "r²SCAN+rVV10": ["stays unless it decomposes", "stays unless it decomposes", "stays unless it decomposes"], "rev-vdW-DF2": ["stays unless it decomposes", "stays unless it decomposes", "stays but may not fill its layer"], "optB88-vdW": ["stays unless it decomposes", "stays unless it decomposes", "stays but may not fill its layer"]}, "SiOCH": {"r²SCAN+rVV10": ["reacts too slowly to stay", "reacts too slowly to stay", "reacts too slowly to stay"], "rev-vdW-DF2": ["reacts too slowly to stay", "reacts too slowly to stay", "reacts too slowly to stay"], "optB88-vdW": ["reacts too slowly to stay", "reacts too slowly to stay", "reacts too slowly to stay"], "HSE06-D3(BJ)": ["reacts too slowly to stay", "reacts too slowly to stay", "reacts too slowly to stay"], "ωB97M-V": ["reacts too slowly to stay", "reacts too slowly to stay", "reacts too slowly to stay"]}}, "log10_of_the_precursor's_uptake_on_Ru(0001)_over_that_on_SiOCH": {"without the inhibitor": {"r²SCAN+rVV10": [19.4, 15.9, 13.9], "rev-vdW-DF2": [18.3, 15.6, 13.8], "optB88-vdW": [15.0, 12.6, 11.3], "spread": [4.4, 3.3, 2.6]}}, "at_250_C": {"the inhibitor": "By r²SCAN+rVV10, on Ru(0001) the inhibitor stays unless it decomposes, and on SiOCH it reacts too slowly to stay. On Ru(0001) no rate is given for the layer's loss by heat or H₂. On SiOCH the inhibitor would react in about 10^4.7 s, so a longer dose or a slightly lower barrier would leave some of it. On SiOCH the inhibitor's own barrier is rough, as its top is no saddle.", "without the inhibitor": "By r²SCAN+rVV10, on Ru(0001) the precursor binds by 3.9 eV and stays, and is assumed to be taken up at every collision, which is an upper limit, as any barrier on its way in is left out. On SiOCH the precursor is taken up by reacting (O–H* + CoCp(CO)₂ → O–Co(CO)₂* + CpH), at under 10^-10 s⁻¹. Its calculated uptake is at least tenfold faster on Ru(0001) by all 3 methods."}}, "run_times": {"about": "Measured hours of all the calculations that this pair draws on, most of which other records share. A card is a GPU.", "programs": ["dft", "dft", "PET-MAD-S 1.6.0", "dft-python", "simple-dftd3 1.7"], "r²SCAN+rVV10": {"core_hours": 1848.04}, "rev-vdW-DF2": {"core_hours": 239.38}, "optB88-vdW": {"core_hours": 272.97}, "HSE06-D3(BJ)": {"core_hours": 27.61, "card_hours": 0.06}, "ωB97M-V": {"core_hours": 263.69, "card_hours": 0.13}, "searches, and other runs": {"core_hours": 630.47, "card_hours": 0.28}}}